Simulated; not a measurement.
{"formula": "Cs3Mn4P12O36", "space_group": "Cm", "property": "Bader charges", "method": {"name": "r²SCAN+U (U = 1.7 eV on Mn), with Bader's analysis of the density", "program": "our DFT code", "known_error": "In our tests on over 100 crystals, our DFT code's and VASP's mean charges of an element differed by 0.01 e in the median, and by about 0.3 e at most, in perchlorates, where our DFT code's match a calculation with all the electrons."}, "notes": ["Sites are numbered by element in the order of the structure's list, and are given only where an element's atoms differ by 0.05 e or more.", "A Bader charge is not an oxidation state: in a salt it's usually smaller, and in an alloy it also counts how the atoms share the space.", "Our own script averages the atoms' charges, and gives any maximum of the density on a bond between two like atoms of a non-metal or metalloid to those atoms.", "The remaining notes are on the crystal's structure and ground state.", "In our tests on oxides of divalent Mn or Ni, the gap in r²SCAN with a U was mostly too narrow, by up to 1.8 eV.", "r²SCAN+U can choose the wrong magnetic order, or give one to a crystal that really has none.", "With a U, an order of the d orbitals can distort a crystal far more than it really does."], "caution": "The crystal's structure or ground state is in some doubt; see the notes after the results.", "values": {"mean_charges_e": {"Cs": 0.93, "Mn": 1.74, "P": 3.87, "O": -1.56}, "charges_of_unlike_sites_e": {"Mn1": 1.99, "Mn2": 1.67, "Mn3": 1.65, "Mn4": 1.64, "O1": -1.54, "O2": -1.47, "O3": -1.46, "O4": -1.54, "O5": -1.55, "O6": -1.55, "O7": -1.56, "O8": -1.56, "O9": -1.6, "O10": -1.52, "O11": -1.61, "O12": -1.55, "O13": -1.56, "O14": -1.54, "O15": -1.6, "O16": -1.6, "O17": -1.52, "O18": -1.56, "O19": -1.55, "O20": -1.61, "O21": -1.55, "O22": -1.6}, "mean_basin_volumes_Å3": {"Cs": 36.9, "Mn": 9.5, "P": 2.9, "O": 16.7}}, "structure": {"cell": {"a": 16.317, "b": 10.042, "c": 12.505, "beta": 127.51}, "sites": [["Cs", "2a", 0, 0, 0], ["Cs", "4b", 0.004, 0.2151, 0.4985], ["Mn", "2a", 0.212, 0, 0.9118], ["Mn", "2a", 0.2487, 0, 0.4261], ["Mn", "2a", 0.7496, 0, 0.5739], ["Mn", "2a", 0.7986, 0, 0.0918], ["P", "2a", 0.245, 0, 0.6843], ["P", "2a", 0.3335, 0, 0.2203], ["P", "2a", 0.668, 0, 0.7673], ["P", "2a", 0.7715, 0, 0.3344], ["P", "4b", 0.1036, 0.2923, 0.8709], ["P", "4b", 0.13, 0.2937, 0.3002], ["P", "4b", 0.3769, 0.2098, 0.7021], ["P", "4b", 0.4064, 0.2019, 0.1261], ["O", "2a", 0.1784, 0, 0.5343], ["O", "2a", 0.1841, 0, 0.7394], ["O", "2a", 0.2313, 0, 0.0794], ["O", "2a", 0.3303, 0, 0.3358], ["O", "2a", 0.6521, 0, 0.6369], ["O", "2a", 0.7732, 0, 0.8977], ["O", "2a", 0.8288, 0, 0.483], ["O", "2a", 0.8362, 0, 0.2872], ["O", "4b", 0.0167, 0.3417, 0.1698], ["O", "4b", 0.1019, 0.1476, 0.8398], ["O", "4b", 0.103, 0.3745, 0.7596], ["O", "4b", 0.1437, 0.1496, 0.2873], ["O", "4b", 0.1473, 0.3442, 0.4246], ["O", "4b", 0.1825, 0.3443, 0.008], ["O", "4b", 0.1964, 0.3746, 0.2668], ["O", "4b", 0.318, 0.1252, 0.7465], ["O", "4b", 0.3265, 0.1442, 0.9903], ["O", "4b", 0.3544, 0.1543, 0.5761], ["O", "4b", 0.3583, 0.3521, 0.7125], ["O", "4b", 0.4, 0.1247, 0.2353], ["O", "4b", 0.41, 0.3461, 0.1535], ["O", "4b", 0.4926, 0.1712, 0.8299]], "relaxed_in": "r²SCAN+U (U = 1.7 eV on Mn)", "starting_structure": "a measured one from the Crystallography Open Database"}, "ground_state": {"method": "r²SCAN+U", "program": "our DFT code", "energy_above_hull_meV_per_atom": 0, "magnetic_order": "ferrimagnetic", "kind_of_order_is_decided_in_this_method": false}, "notes_on_the_results": {"notes": ["The basins leave out 3% of the cell, where the density is under 0.001 electrons per bohr³.", "The remaining notes are on the crystal's structure and ground state.", "The crystal's relaxation began in space group C2/m with 55 atoms in the primitive cell, and didn't keep that symmetry.", "The magnetic order is undecided, since the runs disagree on how the lowest states rank.", "Against the structure on which the magnetic orders were first compared, the lowest one's relaxation shifts atoms by up to 0.18 Å."]}, "run_times": {"this_property": ["Our DFT code, r²SCAN+U single point with Bader charges (55 atoms, 48 k-points, spin-polarised): 4.0 min on 16 vCPUs (AMD EPYC)."]}}